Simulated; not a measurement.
{"formula": "ZnCr2Se4", "space_group": "Fd-3m", "property": "magnetic ordering temperature, exchange couplings and magnons", "method": {"name": "r²SCAN fit to collinear orders' energies, with a classical Monte Carlo", "program": "The DFT code and UppASD 6.0.2", "known_error": "On insulators in our tests, it came within a quarter of the measured ordering temperature for 8 of 17, and was mostly too high."}, "notes": ["The couplings are from the energies of collinear orders, with the relaxed crystal held. 10 runs were made, in cells of up to 28 atoms. The k-meshes have 32 to 64 points.", "The Curie–Weiss temperature is much rougher than an ordering temperature, and can have the wrong sign where couplings compete.", "A coupling's neighbours are the number of such pairs that an atom of its first site has, on average.", "With the same couplings, quantum spins S would have mean-field and Curie–Weiss temperatures (S + 1)/S times as large as these classical ones.", "For Cr, Mn, Fe and Ni, r²SCAN's couplings are about 1.2 to 2.2 times too strong (judging by Alaei et al., arXiv:2504.15764). Classical spins order too low, which partly hides that in the temperature.", "The remaining notes are on the crystal's structure and ground state.", "r²SCAN can choose the wrong magnetic order, or give one to a crystal that really has none."], "caution": "Some of these results are doubtful; see the notes after them.", "structure": {"origin_choice": 2, "cell": {"a": 10.536}, "sites": [["Zn", "8a", 0.125, 0.125, 0.125], ["Cr", "16d", 0.5, 0.5, 0.5], ["Se", "32e", 0.2594, 0.2594, 0.2594]], "relaxed_in": "r²SCAN", "starting_structure": "a calculated one from the Materials Project"}, "values": {"curie_temperature_K": 86, "mean_field_temperature_K": 193, "curie_weiss_temperature_K": 193, "model_keeps_the_order": true, "magnon_bandwidth_meV": 56, "mean_spins_with_what_they_induce_μB": {"Cr": 3.0}, "chief_couplings": [{"pair": "Cr–Cr", "distance_Å": 3.72, "neighbours": 6, "J_meV": 10.5}, {"pair": "Cr–Cr", "distance_Å": 7.45, "neighbours": 6, "J_meV": -1.4}, {"pair": "Cr–Cr", "distance_Å": 7.45, "neighbours": 6, "J_meV": -0.7}]}, "measured": ["The measured magnetic order is antiferromagnetic, helical, k = (0, 0, 0.465), at 1.5 K, by neutron diffraction, on a powder (Zajdel et al., arXiv:1701.08227, 2017).", "The measured Néel temperature is 21 K, by neutron diffraction, on a powder (Yokaichiya et al., arXiv:0811.3084, 2008).", "The measured Weiss temperature is 90 K, from the magnetic susceptibility (Rudolf et al., arXiv:cond-mat/0701080, 2007).", "Another published value of the Weiss temperature is 115 K (quoted by Yokaichiya et al., arXiv:0811.3084, 2008).", "A real order can be non-collinear, or repeat over a longer distance than any of the few arrangements that are calculated.", "A measured Weiss temperature is the intercept of a fit, and depends on the range that is fitted and on the crystal field as well as on the exchange.", "Measured: Curie-Weiss temperature 115 K (spinel)."], "ground_state": {"method": "r²SCAN", "program": "dft", "energy_above_hull_meV_per_atom": 0, "magnetic_order": "ferromagnetic"}, "notes_on_the_results": {"notes": ["They are fitted to E = −Σ J e·e over pairs of unit vectors, so a positive J favours parallel spins. There are 4 couplings, out to 7.4 Å, which take in those of longer bonds. Of the couplings, 1 is too small to tell from none, and taken as none. The fit misses the energies by 0.39 meV per spin, where those energies span 42 meV per spin.", "All of one atom's couplings add up to: Cr +49.9 meV.", "In the model this order is stable against every small turn, so no spiral, canting or other order lies lower.", "The order's stiffness depends on distant couplings, which stand in for all longer ones, so the Monte Carlo's figure is rough.", "The magnons are from linear spin-wave theory without anisotropy, and the stiffness D of ħω = Dq² is 18 meV Å². That is an exchange stiffness A of 0.29 pJ/m. But the long waves depend too much on distant couplings for that to be given as a value.", "The remaining notes are on the crystal's structure and ground state.", "Without a U, the gap in r²SCAN of a compound with moments on an open d shell can be several times too narrow."]}, "run_times": {"this_property": ["r²SCAN single point, 3 runs (14 atoms, 4×4×4 k-mesh, spin-polarised): 12 to 20 s each on 4 vCPUs (AMD EPYC), summing to 50 s.", "r²SCAN single point, 7 runs (28 atoms, spin-polarised): from 17 s (36 k-points) to 68 s (32 k-points) on 16 vCPUs, summing to 3.5 min.", "UppASD, classical Heisenberg Monte Carlo temperature scan with the model's ground state and spin waves (4 spins and 36 couplings per cell, supercells of some thousands of spins): 18 s on 16 vCPUs (AMD EPYC).", "Together these used 64 vCPU-minutes."]}}